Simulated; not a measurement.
{"material": "amorphous Si₅₅H₃₁N₈O₆ at 1.809 g/cm³", "family": "covalent amorphous films", "design": {"base": "Si", "second": "O", "second_percent": 6, "third": "H", "third_percent": 31, "fourth": "N", "fourth_percent": 8, "packing": 80}, "nominal_atomic_percent": {"H": 31.0, "N": 8.0, "O": 6.0, "Si": 55.0}, "method": "Learned potentials (NEPs) cooled 6 melts of about 128 atoms (starting temperature 2400 to 2900 K) at 5.1 to 93 K/ps, at the design's density. Of several coolings of each, the amorphous one of lowest energy was annealed by the learned potential PET-MAD. The amorphous ones were 6 from NEP89. r²SCAN+rVV10 then relaxed each glass's atoms at 0 K. Springs hindered gas molecules from forming while it was hot, and O from bonding to C or H. The density is an input. So fast a quench leaves far more dangling bonds than a real film has, and the composition may really crystallise or unmix. VASP then calculated the cells in r²SCAN+rVV10 at one k-point, without spin. A cell counts as relaxed if no force is over 0.15 eV/Å. A learned potential proposes how the ions follow a strain or a field, and directions in which it slides are pinned. That can leave one cell's modulus a fifth too high. The moduli are Voigt's averages, an upper bound. Neighbours are counted within 0.4 Å of the sum of their covalent radii but not across four-membered rings, and their means are over the atoms other than hydrogen. The mean bond length averages each kind of bond's median, and leaves out bonds to hydrogen. The formation energy is from the elements' crystals and molecules, whose runs had their own cutoff and k-meshes, with no correction. The electrons' responses are plain r²SCAN's. The spectrum is of independent electrons on a finer mesh, with the empty bands raised by HSE06's shift. The index is at 633 nm, from ε∞ in a finite field, with that spectrum's dispersion. A defect's absorption can pull a cell's index below √ε∞.", "check_against_measurements": {"summary": "Against measurements on deposited films, at their measured densities, this method's mean error, and its root-mean-square error in a change, were: Young's modulus 15% high and 31% (9 cases, and 4 with no value); index 31% high and 76% (10 cases, and 7 with no value); dielectric constant κ 4% low and 23% (13 cases, and 1 with no value). Over amorphous materials of all sorts, they were 1% high and 2% for 50 bond lengths, and 1% high and 13% for 53 coordination numbers. The index did no better than predicting no change. No formation energy or thermal conductivity was compared.", "properties": {"Young's modulus": {"bar": "missed, with an error in a change of 31%, against a bar of 22% and 143% for predicting no change", "least_change_taken_as_resolved": "37%"}, "dielectric constant κ": {"bar": "missed, with an error in a change of 23%, against a bar of 15% and 40% for predicting no change", "least_change_taken_as_resolved": "27%"}, "mean bond length": {"bar": "missed, with an error in a change of 2.7% among films, against a bar of 2% and 22% for predicting no change", "least_change_taken_as_resolved": "4%"}, "mean coordination number": {"bar": "missed, with an error in a change of 13% (15% among films), against a bar of 10% and 69% for predicting no change", "least_change_taken_as_resolved": "17%"}}, "failed": {"refractive index": "an error in a change of 76%, against a bar of 3.5% and 18% for predicting no change"}}, "remarks": ["The cells together hold free molecules, which a real film might lose: 1 H3N."], "caution": "Some of these results are doubtful; see the notes after them.", "density_g_per_cm3": {"mean": 1.809, "standard_error": 0.0, "cells": 6}, "youngs_modulus_gpa": {"mean": 52.005, "standard_error": 1.661, "cells": 6}, "refractive_index": {"mean": 2.752, "standard_error": 0.117, "cells": 2}, "static_dielectric_constant": {"mean": 7.929, "standard_error": 0.097, "cells": 2}, "mean_coordination": {"mean": 3.725, "standard_error": 0.005, "cells": 6}, "mean_bond_length_angstrom": {"mean": 2.187, "standard_error": 0.01, "cells": 6}, "formation_energy_ev_per_atom": {"mean": -0.236, "standard_error": 0.007, "cells": 6}, "pressure_gpa": {"mean": -0.613, "standard_error": 0.422, "cells": 6}, "reuss_lower_bound_on_youngs_modulus_gpa": 44.395, "neighbours": {"H": {"N": {"number": 0.185, "median_distance_angstrom": 1.017}, "Si": {"number": 0.815, "median_distance_angstrom": 1.49}}, "N": {"H": {"number": 0.71, "median_distance_angstrom": 1.017}, "Si": {"number": 2.371, "median_distance_angstrom": 1.752}}, "O": {"Si": {"number": 2.0, "median_distance_angstrom": 1.638}}, "Si": {"H": {"number": 0.459, "median_distance_angstrom": 1.49}, "N": {"number": 0.348, "median_distance_angstrom": 1.752}, "O": {"number": 0.217, "median_distance_angstrom": 1.638}, "Si": {"number": 2.983, "median_distance_angstrom": 2.369}}}, "notes_on_the_results": {"known_limit": "A later test found that the cells of amorphous Si₅₅H₃₁N₈O₆ at 1.809 g/cm³ (a packing of 80) have partly unmixed. On average, Si is 80% of the atoms in a cell's richer half and 33% in the other, where a random mix would give about 62% and 48%. The means over the cells may therefore depend on their size, and needn't be a uniform film's. ", "remarks": ["Cell 1 gave no response to a field. Its ε∞ was very uneven or far too large, as a level in the gap can make it, and is left out.", "Cell 3 gave no response to a field. Its ε∞ was very uneven or far too large, as a level in the gap can make it, and is left out.", "HSE06's highest filled and lowest empty levels at Γ, which may be a defect's, lie 0.85, 0.60, 1.02, 1.78 eV apart in the cells. It puts the six levels on each side of the gap 0.44 eV further apart, on average, than r²SCAN does.", "The cells' own indices are 2.634, 2.869.", "These cells' mean spectrum absorbs at the index's wavelength (α is about 30,000 cm⁻¹), so that figure is the real part."]}, "run_times": ["melt and quenches on learned NEPs in LAMMPS, and an anneal on PET-MAD-S 1.6, 6 runs (127 to 129 atoms): 2,988 to 9,094 s each on 4 vCPUs (AMD EPYC, Intel Xeon).", "r²SCAN+rVV10 relaxation in VASP, 6 runs (127 to 129 atoms): 603 to 2,187 s each on 16 vCPUs (AMD EPYC, Intel Xeon).", "r²SCAN response to a field in VASP, 4 runs (127 to 129 atoms): 984 to 2,276 s each on 16 vCPUs (AMD EPYC, Intel Xeon).", "r²SCAN+rVV10 force constants in VASP, 4 runs (127 to 129 atoms): 776 to 1,518 s each on 16 vCPUs (AMD EPYC, Intel Xeon).", "r²SCAN+rVV10 elastic constants in VASP, 6 runs (127 to 129 atoms): 1,340 to 2,786 s each on 16 vCPUs (AMD EPYC).", "HSE06 levels in VASP, 4 runs (127 to 129 atoms): 129 to 153 s each on 16 vCPUs (AMD EPYC, Intel Xeon).", "r²SCAN optical spectrum in VASP, 4 runs (127 to 129 atoms): 608 to 882 s each on 16 vCPUs (Intel Xeon).", "r²SCAN response to a field in VASP (again, by damped steps, as the Born charges had missed their sum rule), 2 runs (127 to 129 atoms): 3,590 to 7,255 s each on 16 vCPUs (AMD EPYC, Intel Xeon)."]}